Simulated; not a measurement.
{"formula": "LiRa4Sb3O12", "space_group": "Im-3m", "property": "relaxed structure and formation energy", "method": {"name": "r²SCAN", "program": "dft", "known_error": "On oxides and halides in our tests, it missed measured formation enthalpies by 0.07 eV per atom and volumes by 1% on average."}, "notes": ["A learned potential took the relaxation's first steps, and DFT finished it. No distortion of lower symmetry was looked for, except any that an order of spins or orbitals brings, so the crystal may be unstable against one.", "The values with spin–orbit coupling rest on a further run, with no atom moved. All the others leave it out.", "The hull is built from a list of measured and predicted phases of these elements, in the same method. Most of those were relaxed by a learned potential and then loosely by DFT, which in a few left the potential's cell as it was.", "A label such as O1 counts that element's sites, in the structure's order.", "The formation energy is relative to bcc Li, bcc Ra, rhombohedral Sb and O₂ molecules.", "Our list of phases has no other structure of this formula, so none was compared.", "Nearly all the compounds of Ra from which the hull is built are copies of like elements' compounds, so a missing competing phase is likelier than usual.", "Radium has no stable isotope, so this crystal is radioactive.", "The gap in r²SCAN is typically 20 to 30% too narrow, by our tests."], "caution": "Some of these results are doubtful; see the notes after them.", "structure": {"cell": {"a": 8.372}, "sites": [["Li", "2a", 0, 0, 0], ["Ra", "8c", 0.25, 0.25, 0.25], ["Sb", "6b", 0, 0.5, 0.5], ["O", "12d", 0.25, 0, 0.5], ["O", "12e", 0.2724, 0, 0]], "relaxed_in": "r²SCAN", "before_relaxation": {"source": "a guess, made by putting other elements into another crystal's structure, with its cell estimated from like compounds, by learned potentials and a fit to DFT's volumes", "space_group": "Im-3m", "cell": {"a": 8.418}, "sites": [["Li", "2a", 0, 0, 0], ["Ra", "8c", 0.25, 0.25, 0.25], ["Sb", "6b", 0, 0.5, 0.5], ["O", "12d", 0.25, 0, 0.5], ["O", "12e", 0.2695, 0, 0]]}}, "values": {"formation_energy_eV_per_atom": -2.291, "energy_above_hull_meV_per_atom": 0, "cohesive_energy_eV_per_atom": 4.75, "band_gap_eV": 2.23, "density_g_per_cm3": 8.31, "volume_Å3_per_atom": 14.67, "magnetic_order": "none", "formation_energy_with_spin_orbit_eV_per_atom": -2.283, "band_gap_with_spin_orbit_eV": 2.23, "dimensions_of_bonding": 3, "is_polar": false, "nearest_neighbours_Å": {"Sb–O": 1.91, "Li–O": 2.28, "Ra–O": 2.96}, "neighbours": {"Li": "6 O at 2.28 Å [LiO₆ octahedron]", "Ra": "12 O (6 at 2.96 and 6 at 2.97 Å) [RaO₁₂ cuboctahedron]", "Sb": "6 O (2 at 1.91 and 4 at 2.09 Å) [SbO₆ octahedron]", "O1": "2 Sb at 2.09 Å (180° apart) and 4 Ra at 2.96 Å", "O2": "1 Sb at 1.91 Å, 1 Li at 2.28 Å and 4 Ra at 2.97 Å"}, "shortest_distances_of_other_pairs_Å": {"Li–Ra": 3.63, "Ra–Sb": 3.63}, "lowest_mixture_of_other_formulas": [{"formula": "Ra4Sb2O9", "space_group": "P6_3/mmc", "share_of_atoms": 0.667, "formation_energy_eV_per_atom": -2.391, "structure_is_by_analogy": true}, {"formula": "RaSb2O6", "space_group": "P-31m", "share_of_atoms": 0.2, "formation_energy_eV_per_atom": -2.045, "structure_is_by_analogy": true}, {"formula": "Li3SbO4", "space_group": "P2/c", "share_of_atoms": 0.133, "formation_energy_eV_per_atom": -2.022, "structure_is_from": "the Materials Project"}], "energy_above_that_mixture_meV_per_atom": -19}, "notes_on_the_results": {"notes": ["Through its 6 O, Li shares faces with 8 Ra, and corners with 6 Sb. Through its 12 O, Ra shares faces with 2 Li, 6 Ra and 6 Sb, and corners with 12 Ra. Through its 6 O, Sb shares faces with 8 Ra, and corners with 2 Li and 4 Sb (Sb–O–Sb 180°).", "The relaxed crystal is itself among the listed phases, one built by analogy with a form of LiBa₄Sb₃O₁₂.", "No moments survive from a start with parallel spins.", "Whether the band gap is direct is left open, since the calculated cell is nearly 4 copies of a smaller one, whose bands it folds together."]}, "run_times": {"relaxation_and_ground_state": ["The learned potential PET-MAD, first guess at the structure, which DFT may not use (20 atoms): 14 s on 4 vCPUs (AMD EPYC).", "r²SCAN single point, 3 runs (20 atoms): from 12 s (3×3×3 k-mesh) to 51 s (32 k-points, spin-polarised) on 4 vCPUs (Intel Xeon), summing to 78 s.", "r²SCAN relaxation (20 atoms, 32 k-points, 5 steps): 50 s on 4 vCPUs (Intel Xeon).", "r²SCAN single point with band energies, 2 runs (20 atoms, 32 k-points): 16 s (bands at 4 k-points) and 22 s (bands at 20 k-points) on 4 vCPUs (Intel Xeon).", "r²SCAN+SOC single point with band energies (20 atoms, 3×3×3 k-mesh, bands at 6 k-points): 40 s on 16 vCPUs (AMD EPYC).", "Together these used 23 vCPU-minutes."]}}